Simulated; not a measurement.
{"material": "amorphous SiO₂/largely crystalline HfO₂ with an oxide layer of 50% Eu and 50% La", "family": "dipole layers between amorphous silica and largely crystalline hafnia", "design": {"dopant": "La", "codopant": "Eu", "share": 50}, "added_cations_1e14_per_cm2": {"Eu": 3.63, "La": 3.63}, "method": "Learned potentials made this structure. NEP89 quenched the two films, and PET-MAD relaxed them, and then, with every mass set to 25 u, melted the middle of the stack at 5000 K, held it at 3200 K for 4.5 ps, cooled it to 1400 K in 9 ps and then to 100 K, and relaxed it. r²SCAN in VASP at 420 eV (PAW, Γ point, dipole correction) then relaxed it for up to 12 steps, towards 0.12 eV/Å. Atoms tagged 0 stayed where the potentials put them, and those tagged 2 moved as one body. A threshold shift is the vacuum step of a blank, which is the same stack with a layer of HfO₂, less this stack's. The learned potential is poor for open 4f shells, so it melted Y in place of Eu, and only the DFT relaxation tells the two apart. There Eu is trivalent, with its 4f electrons held in the core, so their levels are left out of the gap. Our DFT code has no PAW file of Eu, Gd or Yb with 4f in the core, so VASP calculated these cells. The undoped ones are our DFT code's.", "check_against_measurements": "This method missed its check: for six elements, differences between mean shifts were 0.32 V off, where 0.25 was allowed and predicting no change gives 0.44. That supports a large change's direction, and not its size. The other quantities are unchecked. No measured shift was compared for Eu.", "limits": "There is no silicon channel, gate metal or fixed charge, and the layer was put at the interface by hand. The potentials have no explicit long-range electrostatics. PET-MAD's energies favour large dipoles more than r²SCAN's do, so it probably exaggerates differences between layers. The slab's free faces can set its gap. The melt's height is fixed by an assumed volume for each oxide, which the added thickness mostly repeats.", "note": "This is one small glass. Its step scatters from glass to glass by 0.6 to 1.2 V, depending on the layer, so only the mean of many is a prediction. A state's shares are of its weight inside VASP's PAW spheres, and another division would give other shares.", "zero_of_the_shifts": "The blank only adds HfO₂ to HfO₂, which should shift nothing, yet its vacuum step lies 0.26 ± 0.05 V from that of the stack with no layer, for an unknown cause. So the zero of these shifts is unsure by about that much, and those from the blank were mostly more negative than the measured ones.", "threshold_shift_of_all_cells_V": {"mean": -0.536, "standard_error": 0.068, "cells": 127, "mean_from_the_stack_with_no_layer": -0.275}, "r2SCAN": {"vacuum_step_hafnia_less_silica_eV": -1.156, "slab_gap_eV": 4.002, "highest_filled_state_shares": {"O": 0.87, "Si": 0.0, "Hf": 0.05, "Eu": 0.07, "La": 0.0}, "lowest_empty_state_shares": {"O": 0.14, "Si": 0.0, "Hf": 0.86, "Eu": 0.0, "La": 0.0}, "threshold_shift_V": -0.388, "largest_force_left_eV_per_angstrom": 0.294, "dopants": {"Eu": {"effective_coordination_number": 5.27, "oxygen_bond_angstrom": 2.329, "share_of_its_oxygens_on_Si": 0.71, "share_of_its_oxygens_on_Hf": 0.33}, "La": {"effective_coordination_number": 5.69, "oxygen_bond_angstrom": 2.424, "share_of_its_oxygens_on_Si": 0.7, "share_of_its_oxygens_on_Hf": 0.35}}, "Si_O_Si_bridges": 38, "oxygens_on_one_Si": 20, "O_O_bonds": 0}, "structure_from_the_learned_potentials": {"cell_angstrom": [10.5, 10.5, 29.0], "elements": "O Si Si Si O O O Si O O O O O O O Si O O Si Si O O Si O O Si O O Si O Si O Si O Si O O O Si O O O O O Si Si O O O Si O O O O Si O O Si O O O O O Si O Si O Si Si Si O O O O O Hf O Hf O O Hf Hf Hf Hf Hf O O O Hf O O O O Hf O Hf O O O O O O O O O O O O O Hf O Hf Hf O Hf Hf O O O O Hf Hf O O O Hf O O Hf O Hf Hf Hf O O O Hf O O O O Hf O O Eu O O Eu O O La O Eu O La O O La O O O O La Eu", "tags": "11101010011010101100010010001110100001111110111101101010100001010011101011112111111121212122222122121222122212212221111121112221112222112212212111111111111111111111", "positions_angstrom": [[1.717, 9.498, 11.845], [6.191, 9.889, 10.131], [2.839, 5.458, 13.327], [6.634, 8.382, 7.344], [5.569, 4.653, 16.514], [3.826, 2.789, 8.659], [4.997, 9.054, 10.842], [9.465, 2.589, 8.112], [0.504, 2.255, 7.648], [8.838, 7.357, 10.856], [2.914, 4.106, 12.375], [0.215, 10.23, 7.606], [4.726, 5.872, 10.399], [9.564, 5.928, 5.925], [6.296, 0.13, 14.736], [0.152, 10.073, 5.97], [1.367, 3.504, 10.372], [9.931, 3.507, 12.166], [8.408, 1.641, 5.676], [4.251, 2.934, 7.12], [5.741, 6.997, 7.346], [8.291, 1.229, 13.409], [5.97, 5.375, 7.267], [7.142, 5.053, 6.204], [7.245, 5.304, 11.256], [5.689, 0.572, 5.938], [8.088, 7.968, 6.801], [10.138, 7.206, 8.235], [10.233, 3.701, 10.635], [4.138, 5.392, 14.297], [5.999, 4.896, 10.284], [8.391, 1.663, 7.31], [4.732, 2.207, 9.927], [6.766, 9.087, 8.787], [2.854, 0.858, 5.983], [1.548, 0.157, 5.311], [4.211, 0.313, 5.268], [1.31, 0.67, 9.807], [10.028, 6.731, 9.827], [4.739, 2.128, 16.503], [0.895, 7.222, 10.512], [2.741, 6.907, 12.585], [3.581, 1.94, 11.023], [4.683, 4.481, 6.82], [2.11, 0.642, 15.232], [1.019, 0.344, 11.368], [8.985, 9.211, 13.388], [9.434, 2.567, 9.722], [3.076, 2.492, 6.058], [6.023, 3.084, 16.537], [9.878, 5.142, 9.991], [6.43, 4.784, 8.703], [6.766, 7.197, 12.954], [9.149, 4.119, 7.716], [7.985, 6.516, 12.086], [2.651, 0.53, 7.593], [9.896, 0.291, 11.546], [9.586, 7.378, 6.702], [9.504, 0.503, 5.277], [8.792, 3.213, 5.277], [6.974, 1.133, 5.087], [5.69, 3.322, 10.583], [6.045, 9.573, 6.432], [7.458, 1.226, 14.864], [5.433, 1.809, 6.974], [8.686, 4.574, 6.222], [7.301, 10.145, 11.37], [8.571, 10.408, 12.4], [2.356, 2.887, 11.497], [1.196, 0.878, 8.227], [9.646, 3.882, 15.193], [10.424, 8.464, 5.805], [8.396, 10.445, 19.902], [2.616, 2.75, 18.105], [1.328, 2.453, 20.27], [8.288, 6.714, 18.218], [10.071, 1.179, 22.098], [3.103, 3.799, 19.754], [4.842, 7.744, 20.289], [6.83, 5.425, 18.855], [8.394, 1.196, 18.235], [10.19, 3.768, 19.813], [10.083, 9.157, 19.678], [6.588, 9.288, 19.628], [6.571, 4.958, 23.486], [3.257, 5.306, 18.199], [4.822, 8.91, 23.851], [4.814, 2.516, 20.217], [4.822, 7.542, 22.381], [3.077, 7.771, 18.289], [3.067, 3.708, 21.901], [6.571, 6.426, 22.092], [10.074, 3.707, 21.904], [10.07, 4.957, 23.489], [3.069, 1.178, 22.095], [10.156, 5.736, 15.18], [4.818, 3.661, 23.851], [1.324, 8.907, 23.852], [5.226, 8.064, 15.333], [10.07, 6.426, 22.096], [6.858, 10.436, 17.937], [1.323, 3.66, 23.863], [1.32, 0.85, 23.913], [8.321, 0.853, 23.912], [10.069, 10.458, 17.958], [8.317, 6.105, 23.91], [6.578, 3.706, 21.903], [4.822, 0.851, 23.905], [4.787, 4.998, 20.137], [4.822, 2.292, 22.38], [6.578, 8.955, 21.898], [1.272, 1.3, 18.387], [1.32, 7.542, 22.378], [1.32, 6.103, 23.91], [8.322, 7.544, 22.378], [1.358, 6.45, 18.502], [8.365, 6.534, 16.189], [4.662, 10.095, 19.27], [9.606, 5.418, 18.936], [1.472, 10.282, 19.704], [10.071, 10.204, 23.484], [3.088, 9.044, 19.828], [8.296, 2.757, 20.169], [10.122, 2.502, 18.232], [3.073, 6.427, 22.096], [6.573, 10.207, 23.482], [10.073, 8.956, 21.897], [10.136, 7.884, 18.052], [6.421, 3.673, 19.806], [8.333, 7.881, 20.066], [1.32, 2.294, 22.387], [8.323, 2.296, 22.385], [3.07, 10.203, 23.482], [8.326, 3.661, 23.862], [6.925, 2.731, 15.204], [1.405, 4.985, 19.908], [3.07, 4.956, 23.487], [6.575, 1.178, 22.093], [9.2, 6.217, 13.151], [4.823, 6.104, 23.913], [8.324, 8.91, 23.854], [4.922, 6.425, 18.754], [3.07, 8.955, 21.896], [2.227, 0.293, 16.863], [6.184, 6.244, 14.952], [0.32, 7.729, 14.867], [5.591, 0.846, 9.677], [0.324, 7.918, 12.725], [0.626, 0.171, 14.726], [1.966, 2.257, 15.044], [3.218, 7.517, 10.431], [6.416, 7.842, 18.176], [9.831, 9.339, 15.824], [0.938, 5.599, 16.785], [5.06, 9.153, 13.37], [1.223, 7.782, 20.229], [1.48, 1.684, 12.251], [2.966, 4.088, 16.107], [1.489, 5.193, 14.197], [8.547, 0.854, 16.024], [3.402, 10.389, 14.617], [6.918, 2.773, 17.916], [4.794, 10.194, 16.715], [10.395, 2.418, 13.946]]}, "structure_after_r2SCAN": {"cell_angstrom": [10.5, 10.5, 29.0], "elements": "O Si Si Si O O O Si O O O O O O O Si O O Si Si O O Si O O Si O O Si O Si O Si O Si O O O Si O O O O O Si Si O O O Si O O O O Si O O Si O O O O O Si O Si O Si Si Si O O O O O Hf O Hf O O Hf Hf Hf Hf Hf O O O Hf O O O O Hf O Hf O O O O O O O O O O O O O Hf O Hf Hf O Hf Hf O O O O Hf Hf O O O Hf O O Hf O Hf Hf Hf O O O Hf O O O O Hf O O Eu O O Eu O O La O Eu O La O O La O O O O La Eu", "tags": "11101010011010101100010010001110100001111110111101101010100001010011101011112111111121212122222122121222122212212221111121112221112222112212212111111111111111111111", "positions_angstrom": [[1.909, 9.476, 11.755], [6.126, 9.856, 10.078], [2.727, 5.362, 13.255], [6.634, 8.382, 7.344], [5.413, 4.548, 16.518], [3.826, 2.789, 8.659], [4.904, 9.004, 10.705], [9.465, 2.589, 8.112], [0.504, 2.255, 7.648], [8.698, 7.33, 10.75], [2.915, 4.004, 12.33], [0.215, 10.23, 7.606], [4.667, 5.814, 10.352], [9.564, 5.928, 5.925], [6.064, 0.105, 14.505], [0.152, 10.073, 5.97], [1.318, 3.457, 10.352], [9.858, 3.478, 12.139], [8.408, 1.641, 5.676], [4.251, 2.934, 7.12], [5.741, 6.997, 7.346], [8.144, 1.121, 13.254], [5.97, 5.375, 7.267], [7.142, 5.053, 6.204], [7.202, 5.235, 11.229], [5.689, 0.572, 5.938], [8.088, 7.968, 6.801], [10.138, 7.206, 8.235], [10.19, 3.691, 10.622], [3.961, 5.302, 14.303], [5.952, 4.849, 10.271], [8.391, 1.663, 7.31], [4.691, 2.166, 9.927], [6.766, 9.087, 8.787], [2.854, 0.858, 5.983], [1.548, 0.157, 5.311], [4.211, 0.313, 5.268], [1.235, 0.651, 9.797], [9.962, 6.737, 9.82], [4.531, 2.042, 16.252], [0.791, 7.283, 10.532], [2.679, 6.806, 12.5], [3.511, 1.852, 10.981], [4.683, 4.481, 6.82], [1.835, 0.297, 15.101], [1.052, 0.255, 11.349], [8.715, 9.052, 13.377], [9.397, 2.549, 9.716], [3.076, 2.492, 6.058], [5.836, 2.964, 16.351], [9.884, 5.142, 9.98], [6.43, 4.784, 8.703], [6.639, 7.155, 12.835], [9.149, 4.119, 7.716], [7.896, 6.501, 12.006], [2.651, 0.53, 7.593], [9.943, -0.047, 11.626], [9.586, 7.378, 6.702], [9.504, 0.503, 5.277], [8.792, 3.213, 5.277], [6.974, 1.133, 5.087], [5.636, 3.283, 10.588], [6.045, 9.573, 6.432], [7.258, 1.151, 14.687], [5.433, 1.809, 6.974], [8.686, 4.574, 6.222], [7.246, 10.072, 11.28], [8.466, 10.256, 12.348], [2.295, 2.809, 11.468], [1.196, 0.878, 8.227], [9.379, 3.789, 15.083], [10.424, 8.464, 5.805], [8.164, 10.066, 19.688], [2.417, 2.359, 17.886], [1.099, 2.062, 20.016], [8.126, 6.379, 18.047], [9.858, 0.783, 21.816], [2.899, 3.418, 19.502], [4.638, 7.34, 20.013], [6.72, 5.092, 18.774], [8.177, 0.905, 18.067], [9.993, 3.419, 19.553], [9.886, 8.833, 19.464], [6.384, 8.898, 19.36], [6.358, 4.562, 23.204], [3.027, 4.935, 18.01], [4.609, 8.514, 23.569], [4.609, 2.133, 19.962], [4.609, 7.146, 22.098], [2.876, 7.381, 18.038], [2.854, 3.311, 21.618], [6.358, 6.03, 21.81], [9.861, 3.311, 21.622], [9.857, 4.56, 23.207], [2.856, 0.782, 21.813], [10.014, 5.589, 14.962], [4.605, 3.264, 23.569], [1.11, 8.51, 23.57], [5.074, 8.055, 15.173], [9.857, 6.03, 21.814], [6.708, 10.069, 17.691], [1.11, 3.264, 23.581], [1.107, 0.453, 23.631], [8.108, 0.457, 23.63], [9.827, 10.161, 17.779], [8.104, 5.708, 23.628], [6.365, 3.309, 21.621], [4.609, 0.455, 23.623], [4.593, 4.592, 19.852], [4.608, 1.896, 22.098], [6.365, 8.559, 21.615], [1.049, 0.944, 18.172], [1.107, 7.145, 22.096], [1.107, 5.707, 23.628], [8.108, 7.147, 22.096], [1.166, 6.086, 18.299], [8.242, 6.488, 16.001], [4.476, 9.708, 19.025], [9.464, 5.08, 18.68], [1.278, 9.891, 19.447], [9.858, 9.807, 23.202], [2.897, 8.643, 19.55], [8.092, 2.352, 19.898], [9.924, 2.17, 17.991], [2.86, 6.031, 21.814], [6.36, 9.81, 23.2], [9.86, 8.56, 21.614], [9.933, 7.574, 17.884], [6.215, 3.312, 19.572], [8.123, 7.513, 19.831], [1.107, 1.898, 22.105], [8.11, 1.9, 22.103], [2.857, 9.807, 23.2], [8.113, 3.265, 23.58], [6.735, 2.672, 15.004], [1.2, 4.584, 19.68], [2.857, 4.559, 23.205], [6.361, 0.781, 21.811], [9.116, 6.2, 13.054], [4.61, 5.707, 23.631], [8.111, 8.514, 23.572], [4.761, 6.004, 18.471], [2.857, 8.559, 21.613], [2.004, -0.123, 16.703], [6.049, 6.199, 14.848], [0.256, 7.54, 14.839], [5.553, 0.822, 9.642], [0.319, 8.061, 12.738], [0.423, -0.245, 14.495], [1.638, 1.924, 15.07], [3.132, 7.431, 10.322], [6.226, 7.442, 17.913], [9.422, 8.969, 15.734], [0.769, 5.316, 16.57], [4.815, 9.096, 13.188], [1.037, 7.409, 19.99], [1.398, 1.62, 12.221], [2.73, 3.816, 15.923], [1.318, 5.023, 14.005], [8.326, 0.743, 15.853], [3.193, 10.227, 14.439], [6.703, 2.474, 17.689], [4.605, 10.059, 16.522], [10.169, 2.247, 13.899]]}, "run_times": ["melt and quench of 2 cells with the learned potential PET-MAD, 64 runs (164 atoms): 2,066 to 4,894 s each on 4 vCPUs (AMD EPYC, Intel Xeon).", "r²SCAN relaxation in VASP, 127 runs (164 atoms): 2,316 to 6,812 s each on 16 vCPUs (AMD EPYC, Intel Xeon).", "HSE06 single point in VASP, 4 runs (164 atoms): 1,960 to 2,099 s each on 16 vCPUs (AMD EPYC)."]}